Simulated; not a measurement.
{"formula": "Ba2MnF6", "space_group": "I4/mmm", "property": "magnetic ordering temperature, exchange couplings and magnons", "method": {"name": "r²SCAN+U (U = 1.7 eV on Mn) fit to collinear orders' energies, with a classical Monte Carlo", "program": "The DFT code and UppASD 6.0.2", "known_error": "On oxides and fluorides with a U it was mostly too low, and came within a quarter of the measured ordering temperature for 7 of 9 in our first test but only 1 of 11 in a second, where it gave 0.1 to 2 times the measured one, and it was far too high for a ferromagnetic iodide."}, "notes": ["The couplings are from the energies of collinear orders, with the relaxed crystal held. 14 runs were made, in cells of up to 36 atoms. The k-meshes have 16 to 36 points.", "The Curie–Weiss temperature is much rougher than an ordering temperature, and can have the wrong sign where couplings compete.", "A coupling's neighbours are the number of such pairs that an atom of its first site has, on average.", "With the same couplings, quantum spins S would have mean-field and Curie–Weiss temperatures (S + 1)/S times as large as these classical ones.", "With a U the couplings and magnons may still be too strong. Classical spins order too low, which can hide that in the temperature.", "The remaining notes are on the crystal's structure and ground state.", "In our tests on five chlorides and bromides, the gap in r²SCAN with a U was up to 1.5 eV too narrow. We have tested no fluoride, whose gap may be several eV too narrow.", "r²SCAN+U can choose the wrong magnetic order, or give one to a crystal that really has none."], "caution": "Some of these results are doubtful; see the notes after them.", "values": {"neel_temperature_K": 41, "mean_field_temperature_K": 102, "curie_weiss_temperature_K": -105, "model_keeps_the_order": true, "magnon_bandwidth_meV": 10, "fastest_magnon_speed_km_per_s": 4.7, "mean_spins_with_what_they_induce_μB": {"Mn": 5.0}, "chief_couplings": [{"pair": "Mn–Mn", "distance_Å": 4.2, "neighbours": 4, "spins": "opposed", "J_meV": -6.69}, {"pair": "Mn–Mn", "distance_Å": 5.93, "neighbours": 4, "spins": "parallel", "J_meV": -0.1}, {"pair": "Mn–Mn", "distance_Å": 8.39, "neighbours": 4, "spins": "parallel", "J_meV": -0.02}]}, "structure": {"cell": {"a": 4.195, "c": 16.146}, "sites": [["Ba", "4e", 0, 0, 0.3456], ["Mn", "2a", 0, 0, 0], ["F", "4c", 0, 0.5, 0], ["F", "4d", 0, 0.5, 0.25], ["F", "4e", 0, 0, 0.1268]], "relaxed_in": "r²SCAN+U (U = 1.7 eV on Mn)", "starting_structure": "a calculated one from the Alexandria database"}, "ground_state": {"method": "r²SCAN+U", "program": "dft", "energy_above_hull_meV_per_atom": 23, "magnetic_order": "antiferromagnetic"}, "notes_on_the_results": {"notes": ["They are fitted to E = −Σ J e·e over pairs of unit vectors, so a positive J favours parallel spins. There are 4 couplings, out to 8.6 Å, which take in those of longer bonds. Of the couplings, 1 is too small to tell from none, and taken as none. The fit misses the energies by 0.00 meV per spin, where those energies span 27 meV per spin.", "All of one atom's couplings add up to: Mn +26.3 meV. In such a sum each counts as positive where it favours this order. In the model, parallel spins lie 27 meV per spin above this order, with the structure held.", "In the model this order is stable against every small turn, so no spiral, canting or other order lies lower.", "In one direction its order has next to no stiffness, since its layers or chains are hardly coupled or since couplings cancel, and a lone layer or chain of such spins never quite orders. So the Monte Carlo's figure is only an estimate: the temperature at which the order spreads across the finite sample that was simulated, or across one of its layers. Whether and where the real crystal orders would depend on its anisotropy and on quantum fluctuations, which are left out.", "The magnons are from linear spin-wave theory without anisotropy. The long waves' speed in the slowest direction couldn't be settled.", "The remaining notes are on the crystal's structure and ground state.", "Another structure of this formula, one from Alexandria in space group P-3m1, lies 11 meV per atom below the crystal."]}, "run_times": {"this_property": ["r²SCAN+U single point, 8 runs (spin-polarised): from 11 s (18 atoms, 32 k-points) to 33 s (36 atoms, 16 k-points) on 4 vCPUs (AMD EPYC), summing to 2.5 min.", "r²SCAN+U single point, 6 runs (36 atoms, spin-polarised): from 11 s (24 k-points) to 16 s (18 k-points) on 16 vCPUs (AMD EPYC), summing to 76 s.", "UppASD, classical Heisenberg Monte Carlo temperature scan with the model's ground state and spin waves (2 spins and 12 couplings per cell, supercells of some thousands of spins): 37 s on 16 vCPUs (Intel Xeon).", "Together these used 40 vCPU-minutes."]}}